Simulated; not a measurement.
{"formula": "RbNa2PuBr6", "space_group": "R3", "property": "refractive index and optical absorption", "method": {"name": "r²SCAN+rVV10 by independent particles, moved to HSE06's gap, without excitons, local fields, phonons or spin–orbit coupling", "program": "dft", "known_error": "We have no test on magnets, and in our tests on 54 other crystals with direct gaps over 1.2 eV, it missed the refractive index measured below the gap by 3% on average."}, "notes": ["Spin–orbit coupling, which is left out, splits a partly filled f shell, and may change the gap and this spectrum markedly.", "The onsets share the error of HSE06's gap. We have no test on such magnets, and in our tests on four magnetic dioxides of actinides HSE06 missed the measured gap by 0.3 eV on average.", "Coordinates of k are in the reciprocal axes of the conventional cell.", "The remaining notes are on the crystal's structure and ground state.", "A partly filled 5f shell has several states in r²SCAN, and a calculation can end in one that is up to 0.1 eV per atom above the lowest, with another gap and another ranking of the magnetic orders.", "r²SCAN puts the filled 5f levels of plutonium too high and the empty ones too low, so the real gap may be much wider than r²SCAN's, as it was by 1.5 to 2 eV in our tests of three dioxides.", "With spin–orbit coupling a gap in r²SCAN+rVV10 is usually too narrow, so it needn't be nearer the real one than the gap without.", "r²SCAN+rVV10 can choose the wrong magnetic order, or give one to a crystal that really has none."], "caution": "Some of these results are doubtful; see the notes after them.", "structure": {"cell": {"a": 7.537, "c": 20.496}, "sites": [["Rb", "3a", 0, 0, 0], ["Na", "3a", 0, 0, 0.2027], ["Na", "3a", 0, 0, 0.7197], ["Pu", "3a", 0, 0, 0.5265], ["Br", "9b", 0.0053, 0.3316, 0.1219], ["Br", "9b", 0.0904, 0.7444, 0.285]], "relaxed_in": "r²SCAN+rVV10", "starting_structure": "a calculated one from the Alexandria database"}, "values": {"refractive_index_at_long_wavelengths": 1.66, "electronic_permittivity": 2.76, "refractive_index_at_589_nm": 1.68, "birefringence_at_long_wavelengths": 0.004, "birefringence_at_589_nm": 0.005, "abbe_number": 44, "onset_of_direct_absorption_at_1_per_μm_eV": 5.29, "onset_above_band_gap_eV": 1.76, "onset_of_direct_absorption_at_10_per_μm_eV": 6.14, "direct_absorption_at_589_nm_per_μm": 0, "efficiency_of_an_ideal_solar_cell_0.5_μm_thick_by_direct_absorption_percent": 0.1}, "ground_state": {"method": "r²SCAN+rVV10", "program": "dft", "energy_above_hull_meV_per_atom": 47, "magnetic_order": "ferromagnetic", "kind_of_order_is_decided_in_this_method": false}, "notes_on_the_results": {"notes": ["Every transition is moved up by 2.45 eV, which makes the least direct gap 3.56 eV, as in HSE06. The band gap in HSE06 is 3.52 eV, and without phonons nothing is absorbed between the two.", "The transition across r²SCAN+rVV10's least direct gap, at a point near k = (0.59, −0.41, 0.7), is forbidden or nearly so: its Kane energy 2|p|²/m is under 0.01 eV. No transition at that point up to 3.0 eV higher has a mean Kane energy of 1 eV.", "Direct absorption that is under 1 per μm, but can still matter in a thick piece, begins at the least direct gap of 3.56 eV.", "The polarisations' onsets lie close together: their spread, from where one reaches 1 per μm to where all do, is 0.04 eV.", "Up to 11 eV, the mean ε₂, smoothed by 0.1 eV, has 6 peaks, of which the lowest in energy and the most prominent are 0.38 at 5.4 eV, 1.0 at 6.3 eV, 3.1 at 9.1 eV and 4.6 at 10.5 eV.", "The shift exceeds the gap that it corrects, so the strength of the absorption near the edge is uncertain. Where that absorption is strong, the index is uncertain too, even at long wavelengths. In a magnet one shift for all transitions is crude, and those within an ion's own shell, which colour many such crystals, are missing. Its magnetic order, with its orbitals, has less symmetry than the given structure, and so adds to any difference between polarisations. Domains, or warmth, would average that part out. With Pu, spin–orbit coupling could lower the edge by anything from almost nothing to about 1.2 eV, and no value from this spectrum is corrected for that. If p, d or f levels of Pu form a band edge, spin–orbit coupling mixes them, which can brighten a weak or forbidden transition, though not one that parity forbids. r²SCAN+rVV10 misplaces the f levels of Pu, so the transitions from or to them are unreliable.", "The order of its spins splits polarisations that the given structure makes alike, so the spread of the onsets is unsure, and the birefringence may owe something to that order.", "The remaining notes are on the crystal's structure and ground state.", "The ground state's moments on plutonium are the spins alone, without the orbital moments that spin–orbit coupling brings. The real moments on plutonium, and their order, may be quite different, or they may vanish.", "The magnetic order is undecided, since the lowest states are too close to rank with confidence.", "A distortion to a lower symmetry strains the crystal by up to 0.2% and shifts atoms by up to 0.04 Å, which is averaged out in the structure that is given."]}, "run_times": {"this_property": ["HSE06 single point with band energies, 2 runs (10 atoms, 3×3×3 k-mesh, bands at 8 k-points, spin-polarised): 5.4 to 6.0 min each on 16 vCPUs (AMD EPYC).", "PBEsol+U single point, 2 runs (10 atoms, 8 k-points, spin-polarised): 7 to 24 s each on 4 vCPUs (AMD EPYC).", "PBEsol+U search for the lowest filling of the orbitals (10 atoms, 8 k-points, spin-polarised, light settings): 32 s on 4 vCPUs (AMD EPYC).", "r²SCAN+rVV10 single point with independent-particle optics, 2 runs (10 atoms, 5×5×5 k-mesh, spin-polarised): 7.1 min (1 k-point for the optics, 29 empty bands) and 15 min (70 empty bands, k·p interpolation between the k-points) on 16 vCPUs (Intel Xeon).", "Together these used 9.0 vCPU-hours."]}}